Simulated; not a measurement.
{"material": "CuAl₂ on Ge(001)", "family": "metallic compounds on silicon and germanium", "design": {"semiconductor": "Ge", "face": "(001)", "contact": "CuAl2"}, "name": "CuAl₂ on Ge(001)", "semiconductor": "Ge", "semiconductor_face": "(001)", "contact": "CuAl2", "contact_structure": "relaxed from COD 9012196", "contact_space_group": "I4/mcm", "spin": "none, so any magnetic order is left out", "terminating_element": null, "segregated_element": null, "method": "Periodic cells of alternating semiconductor and contact, each with two interfaces and its own orientation of the contact, which takes the strain. The learned potential PET-MAD chose each cell's endings and arrangement. Our DFT code then relaxed all but the semiconductor's middle in r²SCAN (PAW, 480 eV). A barrier joins r²SCAN's Fermi level to the bulk's HSE06 band edges through the electrostatic potential in that middle, with spin–orbit coupling in the valence edge. It and the interface energy are means of the cell's two interfaces. The interface energy is against the bulk semiconductor and the strained contact, whose strain energy is the learned potential's, at the chemical potentials given, which are in the middle of any range that is left free, and against the pure element for any added atoms. That with no reservoir has each cell at the potentials that favour it least, of those that the two crystals allow. A relaxation has settled once its forces are under 0.12 eV/Å and the next step promises under 0.03 eV, or once they are under 0.35 eV/Å and two steps have gained under 0.03 eV.", "check_against_measurements": {"summary": "This method failed its comparison with measurements on such contacts. Against published barriers of 12 compound contacts on Si and Ge, half of them sputtered nitrides and most with one reading, it was 0.30 eV off (root mean square). The difference between two contacts was 0.36 eV off, which is worse than the 0.26 eV of predicting none, and had the right sign in only 7 of 18 pairs that differ by 0.2 eV or more. Three of the nitrides, including the worst miss, had an amorphous layer at the interface, which the calculation lacks, but it fails without them too. SiGe and interface energies are unchecked. So these values are this method's, and aren't known to be a real contact's.", "properties": {}}, "known_limit": "In the comparison with measurements, six of the seven contacts on Ge whose electron barriers were calculated under 0.35 eV measure 0.49 to 0.60 eV. So a low calculated electron barrier on Ge, or a high one for holes, is probably not a real contact's.", "notes": ["every interface is clean and at 0 K; the search lets the outer 3 to 4 Å of each crystal mix, which for a reactive metal can take up most or all of the contact, as that may be only 11 Å thick", "the search is short and can miss the lowest arrangement, and the barriers have no image lowering or band bending", "the k-mesh is shifted to leave out the zone's centre, so states at a band's very edge aren't sampled; a negative barrier means that the Fermi level lies in the band, and its size is rough", "VASP supplied the band edges' small steps from the k-mesh to the true extrema, and the spin–orbit shift"], "caution": "Some of these results are doubtful; see the notes after them.", "electron_barrier_eV": 0.56, "hole_barrier_eV": 0.1, "hse06_band_gap_eV": 0.65, "interface_energy_J_per_m2": 0.82, "interface_energy_with_no_reservoir_J_per_m2": 0.86, "values_are": "means over the cells", "cells_without_a_result": 0, "barrier_standard_error_eV": 0.07, "barrier_standard_error_is": "from the 0.14 eV by which such a contact's cells usually scatter", "chemical_potentials_against_the_elements_eV": {"Ge": 0.0, "Cu": -0.24, "Al": -0.12}, "cells": [{"contact_face": "(110)", "contact_strains_percent": [0.3, -5.3], "area_angstrom2": 96.6, "formula": "Al62Cu30Ge96", "electron_barrier_eV": 0.62, "hole_barrier_eV": 0.03, "interface_energy_J_per_m2": 0.71, "k_mesh": [4, 2, 1], "largest_force_eV_per_angstrom": 0.044, "relaxation_settled": true, "thickest_mixed_layer_angstrom": 0.0, "contact_atoms": 92, "contact_atoms_over_3.6_angstrom_from_the_semiconductors": 70, "structure_from_the_learned_potential": {"lattice_angstrom": [[-8.027, 0.0, 0.0], [-4.013, -12.04, 0.0], [2.0, -0.793, 37.283]], "species": ["Al", "Al", "Al", "Al", "Al", "Cu", "Cu", "Cu", "Cu", "Cu", "Cu", "Cu", "Cu", "Cu", "Cu", "Al", "Al", "Al", "Al", "Al", "Al", "Al", "Al", "Al", "Al", "Al", "Ge", "Ge", "Ge", "Ge", "Ge", "Ge", "Ge", "Ge", "Ge", "Ge", "Ge", "Ge", "Ge", "Ge", "Ge", "Ge", "Ge", "Ge", "Ge", "Ge", "Ge", "Ge", "Ge", "Ge", "Ge", "Ge", "Ge", "Ge", "Ge", "Ge", "Ge", "Ge", "Ge", "Ge", "Ge", "Ge", "Ge", "Ge", "Ge", "Ge", "Ge", "Ge", "Ge", "Ge", "Ge", "Ge", "Ge", "Ge", "Ge", "Ge", "Ge", "Ge", "Ge", "Ge", "Ge", "Ge", "Ge", "Ge", "Ge", "Ge", "Ge", "Ge", "Ge", "Ge", "Ge", "Ge", "Ge", "Ge", "Ge", "Ge", "Ge", "Ge", "Ge", "Ge", "Ge", "Ge", "Ge", "Ge", "Ge", "Ge", "Ge", "Ge", "Ge", "Ge", "Ge", "Ge", "Ge", "Ge", "Ge", "Ge", "Ge", "Ge", "Ge", "Ge", "Ge", "Ge", "Al", "Al", "Al", "Al", "Al", "Al", "Al", "Al", "Al", "Al", "Al", "Cu", "Cu", "Cu", "Cu", "Cu", "Cu", "Cu", "Cu", "Cu", "Cu", "Al", "Al", "Al", "Al", "Al", "Al", "Al", "Al", "Al", "Al", "Al", "Al", "Al", "Al", "Al", "Al", "Al", "Al", "Al", "Al", "Cu", "Cu", "Cu", "Cu", "Cu", "Cu", "Cu", "Cu", "Cu", "Cu", "Al", "Al", "Al", "Al", "Al", "Al", "Al", "Al", "Al", "Al", "Al", "Al", "Al", "Al", "Al"], "cartesian_positions_angstrom": [[-10.024, -10.025, -14.455], [-1.997, -0.352, -14.419], [-6.01, -7.656, -14.398], [-1.997, -5.145, -14.352], [-6.01, -2.873, -14.352], [-4.048, -1.578, -13.664], [-7.974, -1.577, -13.666], [-3.962, -6.433, -13.655], [-8.06, -6.433, -13.656], [-3.966, -8.817, -13.58], [-8.057, -8.817, -13.579], [-8.06, -11.237, -13.588], [-3.964, -11.237, -13.59], [-8.019, -4.005, -13.322], [-4.005, -4.005, -13.319], [-1.998, -2.685, -12.988], [-6.012, -5.322, -12.972], [-6.012, -10.03, -12.97], [-10.024, -7.6, -12.705], [-6.012, -0.414, -12.709], [-3.816, -10.032, -11.435], [-8.204, -10.025, -11.434], [-4.111, -2.427, -11.351], [-3.893, -5.577, -11.349], [-7.909, -2.432, -11.353], [-8.129, -5.574, -11.348], [-6.01, -10.032, -10.139], [-6.01, -5.926, -10.049], [-1.996, -2.089, -10.048], [-6.011, -2.012, -9.89], [-1.997, -6.003, -9.885], [-10.023, -10.03, -9.846], [-2.0, -0.012, -8.677], [-6.013, -8.003, -8.682], [-6.011, -4.024, -8.473], [-1.998, -3.986, -8.471], [-6.013, -0.011, -8.47], [-10.026, -8.006, -8.47], [-3.96, -0.003, -7.13], [-0.041, -0.002, -7.132], [-7.972, -8.016, -7.132], [-4.056, -8.017, -7.133], [-4.006, -4.009, -7.062], [-8.018, -4.009, -7.062], [-8.018, -6.027, -5.676], [-8.032, -1.992, -5.676], [-4.019, -6.028, -5.676], [-4.005, -1.993, -5.675], [-8.011, -10.03, -5.7], [-4.027, -10.03, -5.7], [-6.02, -10.033, -4.257], [-6.02, -6.02, -4.257], [-10.033, -10.033, -4.257], [-2.007, -6.02, -4.257], [-2.007, -2.007, -4.257], [-6.02, -2.007, -4.257], [-6.02, -8.027, -2.838], [-6.02, -4.013, -2.838], [-10.033, -8.027, -2.838], [-2.007, -4.013, -2.838], [-2.007, 0.0, -2.838], [-6.02, 0.0, -2.838], [-4.013, -12.04, -1.419], [-4.013, -8.027, -1.419], [-8.027, -12.04, -1.419], [-8.027, -8.027, -1.419], [-8.027, -4.013, -1.419], [-4.013, -4.013, -1.419], [-4.013, -10.033, 0.0], [-4.013, -6.02, 0.0], [-8.027, -10.033, 0.0], [-8.027, -6.02, 0.0], [-8.027, -2.007, 0.0], [-4.013, -2.007, 0.0], [-6.02, -2.007, 1.419], [-10.033, -10.033, 1.419], [-2.007, -2.007, 1.419], [-6.02, -10.033, 1.419], [-6.02, -6.02, 1.419], [-2.007, -6.02, 1.419], [-6.02, 0.0, 2.838], [-10.033, -8.027, 2.838], [-2.007, 0.0, 2.838], [-6.02, -8.027, 2.838], [-6.02, -4.013, 2.838], [-2.007, -4.013, 2.838], [-4.013, -4.013, 4.257], [-8.027, -12.04, 4.257], [-8.027, -4.013, 4.257], [-4.013, -12.04, 4.257], [-4.013, -8.027, 4.257], [-8.027, -8.027, 4.257], [-4.018, -2.018, 5.68], [-8.031, -10.031, 5.669], [-8.031, -2.009, 5.668], [-4.017, -10.023, 5.681], [-4.017, -6.02, 5.71], [-8.03, -6.02, 5.685], [-2.003, -2.024, 7.095], [-6.035, -2.023, 7.095], [-6.035, -10.023, 7.096], [-10.028, -10.023, 7.096], [-10.019, -6.024, 7.137], [-6.044, -6.023, 7.137], [-2.017, -0.006, 8.478], [-6.029, -0.005, 8.479], [-6.08, -8.04, 8.561], [-6.079, -4.006, 8.559], [-1.963, -4.007, 8.56], [-9.99, -8.041, 8.562], [-4.023, -8.052, 9.895], [-4.022, -4.002, 9.894], [-8.037, -0.029, 9.888], [-8.037, -12.03, 9.891], [-8.035, -3.998, 10.109], [-8.036, -8.054, 10.113], [-4.021, -6.027, 11.266], [-4.021, -10.06, 11.304], [-4.021, -2.002, 11.311], [-8.033, -1.922, 11.474], [-8.036, -10.138, 11.475], [-8.034, -6.025, 11.566], [-2.124, -1.58, 12.777], [-5.916, -10.475, 12.772], [-5.918, -1.576, 12.777], [-10.156, -10.479, 12.774], [-5.839, -6.023, 12.857], [-2.204, -6.021, 12.859], [-4.019, -3.6, 14.127], [-4.019, -8.452, 14.133], [-8.034, -6.024, 14.394], [-8.034, -10.732, 14.392], [-8.034, -1.324, 14.408], [-2.015, -0.006, 14.743], [-6.028, -0.006, 14.748], [-5.988, -4.814, 15.013], [-2.055, -4.814, 15.014], [-5.99, -7.235, 15.004], [-10.078, -7.234, 15.006], [-5.986, -9.618, 15.081], [-5.983, -2.435, 15.086], [-2.057, -2.433, 15.088], [-10.082, -9.619, 15.081], [-4.019, -1.144, 15.769], [-4.021, -10.908, 15.77], [-8.033, -3.658, 15.835], [-8.033, -8.398, 15.817], [-4.02, -6.029, 15.873], [-5.351, -8.418, 17.194], [-9.372, -6.018, 17.204], [-5.351, -3.621, 17.211], [-1.348, -1.195, 17.149], [-9.374, -10.845, 17.15], [-6.678, -10.846, 17.151], [-10.7, -8.417, 17.195], [-6.678, -6.018, 17.204], [-2.672, -3.621, 17.213], [-6.679, -1.195, 17.149], [-4.016, -10.82, 18.484], [-8.029, -8.406, 18.511], [-4.016, -6.001, 18.584], [-8.029, -3.627, 18.533], [-4.016, -1.214, 18.482], [-6.026, -9.627, 19.345], [-10.038, -7.218, 19.364], [-6.029, -4.808, 19.404], [-2.004, -2.403, 19.354], [-10.043, -12.036, 19.301], [-6.02, -12.036, 19.304], [-10.037, -9.626, 19.346], [-6.023, -7.218, 19.365], [-2.007, -4.808, 19.406], [-6.031, -2.402, 19.354], [-8.03, -10.846, 20.119], [-4.016, -8.439, 20.193], [-8.03, -6.024, 20.22], [-4.017, -3.593, 20.22], [-8.03, -1.179, 20.168], [-5.356, -10.826, 21.504], [-9.362, -8.427, 21.513], [-5.357, -5.999, 21.557], [-1.343, -3.609, 21.557], [-5.35, -1.182, 21.492], [-2.67, -1.183, 21.498], [-10.689, -10.825, 21.508], [-6.684, -8.427, 21.516], [-2.66, -5.997, 21.562], [-6.675, -3.61, 21.56]]}, "structure_relaxed_in_r2scan": {"lattice_angstrom": [[-8.027, 0.0, 0.0], [-4.013, -12.04, 0.0], [2.003, -0.85, 37.27]], "species": ["Al", "Al", "Al", "Al", "Al", "Cu", "Cu", "Cu", "Cu", "Cu", "Cu", "Cu", "Cu", "Cu", "Cu", "Al", "Al", "Al", "Al", "Al", "Al", "Al", "Al", "Al", "Al", "Al", "Ge", "Ge", "Ge", "Ge", "Ge", "Ge", "Ge", "Ge", "Ge", "Ge", "Ge", "Ge", "Ge", "Ge", "Ge", "Ge", "Ge", "Ge", "Ge", "Ge", "Ge", "Ge", "Ge", "Ge", "Ge", "Ge", "Ge", "Ge", "Ge", "Ge", "Ge", "Ge", "Ge", "Ge", "Ge", "Ge", "Ge", "Ge", "Ge", "Ge", "Ge", "Ge", "Ge", "Ge", "Ge", "Ge", "Ge", "Ge", "Ge", "Ge", "Ge", "Ge", "Ge", "Ge", "Ge", "Ge", "Ge", "Ge", "Ge", "Ge", "Ge", "Ge", "Ge", "Ge", "Ge", "Ge", "Ge", "Ge", "Ge", "Ge", "Ge", "Ge", "Ge", "Ge", "Ge", "Ge", "Ge", "Ge", "Ge", "Ge", "Ge", "Ge", "Ge", "Ge", "Ge", "Ge", "Ge", "Ge", "Ge", "Ge", "Ge", "Ge", "Ge", "Ge", "Ge", "Ge", "Al", "Al", "Al", "Al", "Al", "Al", "Al", "Al", "Al", "Al", "Al", "Cu", "Cu", "Cu", "Cu", "Cu", "Cu", "Cu", "Cu", "Cu", "Cu", "Al", "Al", "Al", "Al", "Al", "Al", "Al", "Al", "Al", "Al", "Al", "Al", "Al", "Al", "Al", "Al", "Al", "Al", "Al", "Al", "Cu", "Cu", "Cu", "Cu", "Cu", "Cu", "Cu", "Cu", "Cu", "Cu", "Al", "Al", "Al", "Al", "Al", "Al", "Al", "Al", "Al", "Al", "Al", "Al", "Al", "Al", "Al"], "cartesian_positions_angstrom": [[-10.027, -10.028, -14.453], [-1.999, -0.352, -14.398], [-6.013, -7.645, -14.383], [-2.001, -5.155, -14.37], [-6.014, -2.86, -14.356], [-4.056, -1.572, -13.643], [-7.972, -1.573, -13.642], [-3.963, -6.433, -13.639], [-8.062, -6.431, -13.638], [-3.96, -8.81, -13.566], [-8.069, -8.808, -13.563], [-8.066, -11.234, -13.575], [-3.961, -11.234, -13.576], [-8.022, -4.007, -13.348], [-4.007, -4.006, -13.343], [-2.001, -2.686, -12.94], [-6.013, -5.317, -12.906], [-6.014, -10.03, -12.924], [-10.027, -7.577, -12.648], [-6.014, -0.424, -12.651], [-3.805, -10.038, -11.421], [-8.224, -10.037, -11.42], [-4.13, -2.483, -11.338], [-3.877, -5.541, -11.333], [-7.897, -2.492, -11.338], [-8.146, -5.528, -11.332], [-6.016, -10.029, -10.141], [-6.013, -5.942, -10.07], [-2.002, -2.081, -10.073], [-6.016, -1.99, -9.887], [-1.998, -6.034, -9.878], [-10.028, -10.033, -9.822], [-2.003, -0.016, -8.676], [-6.014, -8.008, -8.673], [-6.01, -4.035, -8.492], [-1.999, -3.984, -8.491], [-6.017, -0.012, -8.461], [-10.026, -8.015, -8.458], [-3.959, -0.009, -7.131], [-0.048, -0.008, -7.132], [-7.971, -8.019, -7.129], [-4.06, -8.018, -7.13], [-4.007, -4.014, -7.077], [-8.02, -4.013, -7.08], [-8.017, -6.028, -5.68], [-8.033, -1.998, -5.68], [-4.02, -6.028, -5.68], [-4.004, -1.998, -5.68], [-8.009, -10.034, -5.702], [-4.03, -10.034, -5.702], [-6.02, -10.033, -4.257], [-6.02, -6.02, -4.257], [-10.033, -10.033, -4.257], [-2.007, -6.02, -4.257], [-2.007, -2.007, -4.257], [-6.02, -2.007, -4.257], [-6.02, -8.027, -2.838], [-6.02, -4.013, -2.838], [-10.033, -8.027, -2.838], [-2.007, -4.013, -2.838], [-2.007, 0.0, -2.838], [-6.02, 0.0, -2.838], [-4.013, -12.04, -1.419], [-4.013, -8.027, -1.419], [-8.027, -12.04, -1.419], [-8.027, -8.027, -1.419], [-8.027, -4.013, -1.419], [-4.013, -4.013, -1.419], [-4.013, -10.033, 0.0], [-4.013, -6.02, 0.0], [-8.027, -10.033, 0.0], [-8.027, -6.02, 0.0], [-8.027, -2.007, 0.0], [-4.013, -2.007, 0.0], [-6.02, -2.007, 1.419], [-10.033, -10.033, 1.419], [-2.007, -2.007, 1.419], [-6.02, -10.033, 1.419], [-6.02, -6.02, 1.419], [-2.007, -6.02, 1.419], [-6.02, 0.0, 2.838], [-10.033, -8.027, 2.838], [-2.007, 0.0, 2.838], [-6.02, -8.027, 2.838], [-6.02, -4.013, 2.838], [-2.007, -4.013, 2.838], [-4.013, -4.013, 4.257], [-8.027, -12.04, 4.257], [-8.027, -4.013, 4.257], [-4.013, -12.04, 4.257], [-4.013, -8.027, 4.257], [-8.027, -8.027, 4.257], [-4.016, -2.017, 5.685], [-8.03, -10.035, 5.669], [-8.03, -2.004, 5.67], [-4.016, -10.023, 5.685], [-4.015, -6.02, 5.712], [-8.029, -6.02, 5.68], [-1.999, -2.016, 7.102], [-6.036, -2.016, 7.101], [-6.037, -10.024, 7.101], [-10.025, -10.023, 7.101], [-10.01, -6.019, 7.137], [-6.048, -6.019, 7.136], [-2.014, 0.0, 8.499], [-6.026, 0.001, 8.497], [-6.08, -8.037, 8.557], [-6.078, -4.0, 8.56], [-1.956, -4.001, 8.561], [-9.984, -8.038, 8.558], [-4.02, -8.038, 9.882], [-4.017, -3.998, 9.886], [-8.034, -0.027, 9.909], [-8.036, -12.018, 9.914], [-8.03, -3.992, 10.107], [-8.033, -8.046, 10.104], [-4.017, -6.019, 11.245], [-4.02, -10.02, 11.299], [-4.015, -2.02, 11.314], [-8.029, -1.923, 11.498], [-8.033, -10.114, 11.495], [-8.029, -6.021, 11.568], [-2.133, -1.51, 12.763], [-5.896, -10.517, 12.756], [-5.901, -1.517, 12.763], [-10.17, -10.505, 12.759], [-5.82, -6.008, 12.846], [-2.215, -6.006, 12.847], [-4.017, -3.573, 14.074], [-4.018, -8.459, 14.076], [-8.031, -6.009, 14.35], [-8.032, -10.721, 14.329], [-8.03, -1.312, 14.364], [-2.01, 0.009, 14.774], [-6.024, 0.008, 14.77], [-5.977, -4.803, 14.999], [-2.058, -4.802, 15.0], [-5.977, -7.228, 14.992], [-10.084, -7.226, 14.995], [-5.981, -9.605, 15.062], [-5.977, -2.424, 15.069], [-2.058, -2.424, 15.068], [-10.082, -9.603, 15.063], [-4.017, -1.138, 15.781], [-4.016, -10.883, 15.796], [-8.032, -3.646, 15.823], [-8.031, -8.395, 15.809], [-4.017, -6.01, 15.881], [-5.345, -8.418, 17.186], [-9.368, -6.011, 17.184], [-5.341, -3.618, 17.199], [-1.33, -1.202, 17.14], [-9.364, -10.837, 17.14], [-6.703, -10.84, 17.139], [-10.714, -8.419, 17.188], [-6.693, -6.009, 17.187], [-2.692, -3.62, 17.198], [-6.696, -1.199, 17.143], [-4.012, -10.832, 18.492], [-8.028, -8.434, 18.505], [-4.018, -6.009, 18.573], [-8.028, -3.64, 18.511], [-4.015, -1.222, 18.476], [-6.018, -9.633, 19.351], [-10.03, -7.23, 19.344], [-6.026, -4.814, 19.396], [-1.998, -2.414, 19.348], [-10.036, -12.046, 19.3], [-6.017, -12.049, 19.3], [-10.04, -9.633, 19.354], [-6.024, -7.23, 19.346], [-2.008, -4.817, 19.397], [-6.032, -2.409, 19.348], [-8.025, -10.851, 20.124], [-4.015, -8.427, 20.193], [-8.031, -6.028, 20.204], [-4.014, -3.597, 20.221], [-8.028, -1.182, 20.186], [-5.35, -10.861, 21.51], [-9.356, -8.453, 21.509], [-5.34, -6.03, 21.558], [-1.332, -3.632, 21.551], [-5.338, -1.211, 21.498], [-2.688, -1.214, 21.498], [-10.702, -10.859, 21.513], [-6.698, -8.454, 21.51], [-2.678, -6.034, 21.558], [-6.699, -3.628, 21.555]]}}, {"contact_face": "(101)", "contact_strains_percent": [4.5, 0.3], "area_angstrom2": 96.6, "formula": "Al65Cu32Ge109", "electron_barrier_eV": 0.61, "hole_barrier_eV": 0.05, "interface_energy_J_per_m2": 0.9, "k_mesh": [4, 2, 1], "largest_force_eV_per_angstrom": 0.05, "relaxation_settled": true, "thickest_mixed_layer_angstrom": 1.3, "contact_atoms": 97, "contact_atoms_over_3.6_angstrom_from_the_semiconductors": 70, "structure_from_the_learned_potential": {"lattice_angstrom": [[8.027, 0.0, 0.0], [0.0, 12.04, 0.0], [-0.701, 1.013, 41.351]], "species": ["Al", "Al", "Al", "Al", "Cu", "Cu", "Cu", "Al", "Cu", "Al", "Al", "Al", "Al", "Al", "Cu", "Cu", "Cu", "Cu", "Al", "Al", "Al", "Al", "Al", "Al", "Ge", "Ge", "Ge", "Ge", "Ge", "Al", "Ge", "Ge", "Ge", "Ge", "Ge", "Ge", "Ge", "Ge", "Ge", "Ge", "Ge", "Ge", "Ge", "Ge", "Ge", "Ge", "Ge", "Ge", "Ge", "Ge", "Ge", "Ge", "Ge", "Ge", "Ge", "Ge", "Ge", "Ge", "Ge", "Ge", "Ge", "Ge", "Ge", "Ge", "Ge", "Ge", "Ge", "Ge", "Ge", "Ge", "Ge", "Ge", "Ge", "Ge", "Ge", "Ge", "Ge", "Ge", "Ge", "Ge", "Ge", "Ge", "Ge", "Ge", "Ge", "Ge", "Ge", "Ge", "Ge", "Ge", "Ge", "Ge", "Ge", "Ge", "Ge", "Ge", "Ge", "Ge", "Ge", "Ge", "Ge", "Ge", "Ge", "Ge", "Ge", "Ge", "Ge", "Ge", "Ge", "Ge", "Ge", "Ge", "Ge", "Ge", "Ge", "Ge", "Ge", "Ge", "Ge", "Ge", "Ge", "Ge", "Ge", "Ge", "Ge", "Ge", "Ge", "Ge", "Ge", "Ge", "Ge", "Ge", "Ge", "Ge", "Al", "Al", "Al", "Al", "Al", "Cu", "Cu", "Cu", "Cu", "Al", "Al", "Al", "Al", "Al", "Al", "Al", "Cu", "Cu", "Cu", "Cu", "Al", "Al", "Al", "Al", "Al", "Al", "Al", "Al", "Cu", "Cu", "Cu", "Cu", "Al", "Al", "Al", "Al", "Al", "Al", "Al", "Al", "Cu", "Cu", "Cu", "Cu", "Al", "Al", "Al", "Al", "Al", "Al", "Al", "Al", "Cu", "Cu", "Cu", "Cu", "Al", "Al", "Al", "Al", "Al", "Al", "Al", "Al", "Cu", "Cu", "Cu", "Cu", "Al", "Al", "Al", "Al"], "cartesian_positions_angstrom": [[4.556, 10.212, -17.257], [0.606, 7.172, -17.248], [4.624, 4.158, -17.127], [0.564, 1.172, -17.063], [6.134, 8.16, -16.937], [2.14, 11.256, -16.712], [2.186, 5.063, -16.697], [3.79, 7.161, -16.592], [6.176, 2.102, -16.512], [7.93, 4.019, -16.459], [3.757, 1.268, -16.324], [7.619, 10.315, -16.394], [1.989, 9.159, -15.545], [6.274, 6.141, -15.566], [7.776, 8.11, -15.154], [3.888, 11.06, -15.037], [3.968, 5.217, -14.992], [7.932, 2.059, -14.777], [6.132, 0.111, -14.823], [2.166, 3.296, -14.79], [5.603, 9.253, -14.769], [0.913, 5.956, -14.557], [1.901, 0.436, -14.462], [5.95, 3.689, -14.467], [2.972, 7.361, -14.142], [0.05, 4.011, -13.004], [7.916, 0.11, -12.932], [3.938, 3.964, -12.887], [4.068, 12.001, -12.878], [7.315, 8.047, -12.826], [4.639, 8.066, -12.505], [7.959, 10.08, -11.516], [7.959, 6.029, -11.456], [4.053, 1.98, -11.454], [0.048, 2.058, -11.435], [4.11, 5.928, -11.313], [4.025, 10.102, -11.291], [1.983, 6.039, -10.039], [1.924, 10.049, -10.02], [2.04, 2.001, -9.989], [6.063, 2.039, -9.985], [6.06, 10.119, -9.92], [6.077, 5.929, -9.863], [1.984, 8.038, -8.579], [2.019, 4.03, -8.577], [6.033, 8.039, -8.555], [2.0, 12.038, -8.555], [6.041, 0.06, -8.509], [6.035, 3.962, -8.46], [4.006, 8.037, -7.143], [8.026, 8.027, -7.114], [4.01, 0.01, -7.118], [3.998, 4.016, -7.098], [8.042, 0.018, -7.094], [0.037, 3.998, -7.094], [4.002, 2.007, -5.68], [4.01, 6.036, -5.691], [4.012, 10.036, -5.694], [0.013, 2.008, -5.664], [0.005, 6.02, -5.685], [0.003, 10.035, -5.685], [6.02, 10.033, -4.257], [6.02, 2.007, -4.257], [6.02, 6.02, -4.257], [2.007, 10.033, -4.257], [2.007, 2.007, -4.257], [2.007, 6.02, -4.257], [6.02, 12.04, -2.838], [6.02, 4.013, -2.838], [6.02, 8.027, -2.838], [2.007, 12.04, -2.838], [2.007, 4.013, -2.838], [2.007, 8.027, -2.838], [0.0, 8.027, -1.419], [0.0, 0.0, -1.419], [0.0, 4.013, -1.419], [4.013, 8.027, -1.419], [4.013, 0.0, -1.419], [4.013, 4.013, -1.419], [0.0, 10.033, 0.0], [0.0, 2.007, 0.0], [0.0, 6.02, 0.0], [4.013, 10.033, 0.0], [4.013, 2.007, 0.0], [4.013, 6.02, 0.0], [2.007, 6.02, 1.419], [2.007, 10.033, 1.419], [2.007, 2.007, 1.419], [6.02, 6.02, 1.419], [6.02, 10.033, 1.419], [6.02, 2.007, 1.419], [2.007, 8.027, 2.838], [2.007, 12.04, 2.838], [2.007, 4.013, 2.838], [6.02, 8.027, 2.838], [6.02, 12.04, 2.838], [6.02, 4.013, 2.838], [4.013, 4.013, 4.257], [4.013, 8.027, 4.257], [4.013, 0.0, 4.257], [8.027, 4.013, 4.257], [8.027, 8.027, 4.257], [8.027, 0.0, 4.257], [4.025, 6.014, 5.687], [4.024, 10.043, 5.682], [4.004, 2.0, 5.682], [8.017, 6.018, 5.678], [8.002, 10.046, 5.688], [8.02, 1.996, 5.685], [2.002, 10.085, 7.072], [2.002, 5.985, 7.083], [6.006, 1.992, 7.108], [1.998, 1.967, 7.115], [6.029, 6.03, 7.137], [6.006, 10.031, 7.156], [2.038, 8.052, 8.399], [1.998, 3.968, 8.52], [6.034, 3.992, 8.53], [5.946, 0.016, 8.58], [6.053, 8.025, 8.608], [1.951, 12.03, 8.601], [4.013, 3.967, 9.924], [3.933, 8.053, 9.921], [0.158, 8.061, 9.932], [0.007, 3.929, 9.988], [7.932, 12.041, 10.017], [3.951, 0.031, 10.094], [0.328, 5.983, 11.288], [3.919, 5.996, 11.318], [3.962, 10.018, 11.452], [8.004, 10.039, 11.459], [3.846, 2.07, 11.501], [7.95, 1.962, 11.532], [6.132, 6.621, 12.232], [6.104, 9.059, 12.789], [5.909, 1.87, 13.094], [1.826, 10.604, 13.091], [2.368, 5.324, 13.212], [1.642, 2.05, 13.41], [7.749, 0.091, 13.436], [3.828, 3.252, 13.589], [7.997, 5.987, 13.672], [3.738, 9.224, 13.673], [1.484, 8.126, 14.14], [5.419, 11.358, 14.125], [5.616, 5.158, 14.219], [0.116, 3.836, 14.977], [7.828, 10.091, 15.021], [3.939, 7.121, 15.092], [3.755, 1.187, 15.058], [1.456, 0.08, 15.165], [5.493, 9.145, 15.344], [5.554, 3.021, 15.339], [1.538, 6.062, 15.466], [7.108, 7.076, 15.75], [7.12, 1.032, 15.711], [3.117, 4.045, 15.801], [3.028, 10.103, 15.815], [5.534, 5.096, 16.942], [1.463, 2.105, 16.839], [5.483, 11.192, 16.897], [1.521, 8.12, 16.956], [7.071, 9.13, 17.214], [3.132, 6.107, 17.278], [7.12, 3.086, 17.216], [3.011, 0.134, 17.187], [4.681, 8.192, 17.6], [0.696, 5.109, 17.601], [4.696, 2.152, 17.571], [0.643, 11.178, 17.485], [7.107, 7.058, 18.678], [3.115, 4.049, 18.75], [7.11, 1.04, 18.694], [3.038, 10.114, 18.673], [0.64, 9.129, 19.051], [4.714, 6.088, 19.091], [0.693, 3.067, 19.075], [4.66, 0.104, 19.037], [6.282, 10.117, 19.411], [2.281, 7.053, 19.449], [6.331, 4.022, 19.454], [2.28, 1.064, 19.429], [0.7, 5.13, 20.548], [4.679, 2.16, 20.567], [0.635, 11.219, 20.51], [4.688, 8.186, 20.48], [2.239, 9.145, 20.858], [6.324, 6.106, 20.887], [2.3, 3.118, 20.936], [6.271, 0.148, 20.892], [7.88, 8.157, 21.241], [3.908, 5.145, 21.303], [7.886, 2.168, 21.281], [3.83, 11.223, 21.212], [2.25, 7.049, 22.362], [6.283, 4.054, 22.458], [2.271, 1.103, 22.434], [6.289, 10.133, 22.316], [3.844, 9.14, 22.631], [7.919, 6.082, 22.733], [3.918, 3.1, 22.828], [7.873, 0.123, 22.765], [1.463, 10.185, 23.01], [5.47, 7.092, 22.98], [1.485, 4.054, 23.12], [5.514, 1.134, 23.134]]}, "structure_relaxed_in_r2scan": {"lattice_angstrom": [[8.027, 0.0, 0.0], [0.0, 12.04, 0.0], [-0.749, 1.058, 41.347]], "species": ["Al", "Al", "Al", "Al", "Cu", "Cu", "Cu", "Al", "Cu", "Al", "Al", "Al", "Al", "Al", "Cu", "Cu", "Cu", "Cu", "Al", "Al", "Al", "Al", "Al", "Al", "Ge", "Ge", "Ge", "Ge", "Ge", "Al", "Ge", "Ge", "Ge", "Ge", "Ge", "Ge", "Ge", "Ge", "Ge", "Ge", "Ge", "Ge", "Ge", "Ge", "Ge", "Ge", "Ge", "Ge", "Ge", "Ge", "Ge", "Ge", "Ge", "Ge", "Ge", "Ge", "Ge", "Ge", "Ge", "Ge", "Ge", "Ge", "Ge", "Ge", "Ge", "Ge", "Ge", "Ge", "Ge", "Ge", "Ge", "Ge", "Ge", "Ge", "Ge", "Ge", "Ge", "Ge", "Ge", "Ge", "Ge", "Ge", "Ge", "Ge", "Ge", "Ge", "Ge", "Ge", "Ge", "Ge", "Ge", "Ge", "Ge", "Ge", "Ge", "Ge", "Ge", "Ge", "Ge", "Ge", "Ge", "Ge", "Ge", "Ge", "Ge", "Ge", "Ge", "Ge", "Ge", "Ge", "Ge", "Ge", "Ge", "Ge", "Ge", "Ge", "Ge", "Ge", "Ge", "Ge", "Ge", "Ge", "Ge", "Ge", "Ge", "Ge", "Ge", "Ge", "Ge", "Ge", "Ge", "Ge", "Ge", "Ge", "Al", "Al", "Al", "Al", "Al", "Cu", "Cu", "Cu", "Cu", "Al", "Al", "Al", "Al", "Al", "Al", "Al", "Cu", "Cu", "Cu", "Cu", "Al", "Al", "Al", "Al", "Al", "Al", "Al", "Al", "Cu", "Cu", "Cu", "Cu", "Al", "Al", "Al", "Al", "Al", "Al", "Al", "Al", "Cu", "Cu", "Cu", "Cu", "Al", "Al", "Al", "Al", "Al", "Al", "Al", "Al", "Cu", "Cu", "Cu", "Cu", "Al", "Al", "Al", "Al", "Al", "Al", "Al", "Al", "Cu", "Cu", "Cu", "Cu", "Al", "Al", "Al", "Al"], "cartesian_positions_angstrom": [[4.561, 10.18, -17.224], [0.626, 7.127, -17.236], [4.641, 4.129, -17.098], [0.553, 1.147, -17.059], [6.132, 8.142, -16.938], [2.123, 11.247, -16.692], [2.18, 5.041, -16.712], [3.762, 7.129, -16.608], [6.16, 2.084, -16.501], [7.913, 3.984, -16.489], [3.768, 1.204, -16.355], [7.609, 10.292, -16.389], [1.978, 9.131, -15.552], [6.271, 6.112, -15.572], [7.769, 8.075, -15.153], [3.868, 11.022, -15.02], [3.943, 5.207, -14.981], [7.917, 2.03, -14.777], [6.103, 0.083, -14.836], [2.126, 3.304, -14.779], [5.586, 9.202, -14.751], [0.949, 5.942, -14.576], [1.897, 0.457, -14.45], [5.953, 3.692, -14.462], [3.024, 7.385, -14.142], [0.053, 4.017, -12.979], [7.891, 0.126, -12.932], [3.92, 3.996, -12.875], [4.021, 12.004, -12.872], [7.332, 8.041, -12.815], [4.664, 8.073, -12.484], [7.963, 10.086, -11.522], [7.938, 6.026, -11.433], [4.047, 1.989, -11.458], [0.036, 2.053, -11.416], [4.099, 5.929, -11.293], [4.03, 10.111, -11.289], [1.971, 6.056, -10.03], [1.925, 10.066, -10.023], [2.036, 2.009, -9.991], [6.051, 2.046, -9.983], [6.063, 10.13, -9.921], [6.067, 5.944, -9.846], [1.973, 8.054, -8.58], [2.019, 4.038, -8.582], [6.032, 8.055, -8.555], [2.001, 12.047, -8.556], [6.038, 0.062, -8.505], [6.03, 3.969, -8.454], [4.001, 8.046, -7.149], [8.022, 8.033, -7.112], [4.007, 0.016, -7.116], [3.995, 4.021, -7.098], [8.044, 0.025, -7.096], [0.038, 4.0, -7.097], [4.0, 2.011, -5.68], [4.01, 6.042, -5.694], [4.011, 10.038, -5.696], [0.015, 2.011, -5.666], [0.005, 6.022, -5.687], [0.002, 10.039, -5.686], [6.02, 10.033, -4.257], [6.02, 2.007, -4.257], [6.02, 6.02, -4.257], [2.007, 10.033, -4.257], [2.007, 2.007, -4.257], [2.007, 6.02, -4.257], [6.02, 12.04, -2.838], [6.02, 4.013, -2.838], [6.02, 8.027, -2.838], [2.007, 12.04, -2.838], [2.007, 4.013, -2.838], [2.007, 8.027, -2.838], [0.0, 8.027, -1.419], [0.0, 0.0, -1.419], [0.0, 4.013, -1.419], [4.013, 8.027, -1.419], [4.013, 0.0, -1.419], [4.013, 4.013, -1.419], [0.0, 10.033, 0.0], [0.0, 2.007, 0.0], [0.0, 6.02, 0.0], [4.013, 10.033, 0.0], [4.013, 2.007, 0.0], [4.013, 6.02, 0.0], [2.007, 6.02, 1.419], [2.007, 10.033, 1.419], [2.007, 2.007, 1.419], [6.02, 6.02, 1.419], [6.02, 10.033, 1.419], [6.02, 2.007, 1.419], [2.007, 8.027, 2.838], [2.007, 12.04, 2.838], [2.007, 4.013, 2.838], [6.02, 8.027, 2.838], [6.02, 12.04, 2.838], [6.02, 4.013, 2.838], [4.013, 4.013, 4.257], [4.013, 8.027, 4.257], [4.013, 0.0, 4.257], [8.027, 4.013, 4.257], [8.027, 8.027, 4.257], [8.027, 0.0, 4.257], [4.026, 6.014, 5.693], [4.025, 10.04, 5.677], [4.003, 2.002, 5.676], [8.017, 6.018, 5.677], [8.002, 10.047, 5.686], [8.019, 1.995, 5.683], [2.006, 10.087, 7.067], [1.994, 5.983, 7.086], [6.004, 2.001, 7.102], [2.001, 1.965, 7.104], [6.035, 6.028, 7.142], [6.005, 10.031, 7.148], [2.027, 8.054, 8.392], [1.993, 3.962, 8.509], [6.036, 3.993, 8.537], [5.956, 0.022, 8.56], [6.052, 8.028, 8.603], [1.97, 12.031, 8.593], [4.004, 3.991, 9.909], [3.931, 8.053, 9.906], [0.149, 8.066, 9.941], [0.012, 3.921, 9.993], [7.945, 12.043, 9.983], [3.97, 0.036, 10.084], [0.324, 5.981, 11.278], [3.868, 6.01, 11.304], [3.989, 10.014, 11.438], [8.006, 10.053, 11.453], [3.88, 2.095, 11.479], [7.961, 1.942, 11.526], [6.111, 6.596, 12.236], [6.138, 9.026, 12.805], [5.928, 1.825, 13.117], [1.851, 10.579, 13.084], [2.388, 5.307, 13.222], [1.652, 2.064, 13.442], [7.776, 0.075, 13.431], [3.854, 3.23, 13.587], [8.008, 5.964, 13.655], [3.774, 9.214, 13.655], [1.51, 8.105, 14.146], [5.443, 11.327, 14.119], [5.599, 5.13, 14.211], [0.117, 3.846, 14.999], [7.864, 10.086, 15.048], [3.948, 7.12, 15.104], [3.795, 1.177, 15.061], [1.493, 0.076, 15.16], [5.512, 9.137, 15.36], [5.597, 3.007, 15.34], [1.534, 6.052, 15.474], [7.118, 7.094, 15.726], [7.147, 1.034, 15.703], [3.133, 4.069, 15.762], [3.036, 10.109, 15.786], [5.579, 5.11, 16.929], [1.505, 2.135, 16.831], [5.536, 11.208, 16.886], [1.53, 8.142, 16.93], [7.081, 9.138, 17.239], [3.141, 6.11, 17.274], [7.148, 3.091, 17.232], [3.037, 0.146, 17.185], [4.678, 8.189, 17.594], [0.714, 5.092, 17.608], [4.725, 2.15, 17.565], [0.671, 11.17, 17.481], [7.136, 7.065, 18.704], [3.128, 4.05, 18.759], [7.136, 1.045, 18.73], [3.051, 10.117, 18.686], [0.658, 9.124, 19.048], [4.725, 6.082, 19.076], [0.713, 3.062, 19.079], [4.67, 0.091, 19.028], [6.272, 10.111, 19.422], [2.279, 7.078, 19.404], [6.331, 4.032, 19.444], [2.267, 1.055, 19.431], [0.704, 5.153, 20.53], [4.684, 2.16, 20.563], [0.622, 11.228, 20.51], [4.682, 8.177, 20.496], [2.222, 9.159, 20.863], [6.305, 6.12, 20.887], [2.289, 3.129, 20.94], [6.252, 0.161, 20.894], [7.858, 8.165, 21.227], [3.892, 5.145, 21.279], [7.872, 2.165, 21.266], [3.826, 11.23, 21.201], [2.232, 7.044, 22.342], [6.26, 4.052, 22.459], [2.259, 1.106, 22.444], [6.278, 10.152, 22.326], [3.822, 9.147, 22.622], [7.89, 6.086, 22.71], [3.889, 3.111, 22.82], [7.845, 0.123, 22.761], [1.414, 10.188, 22.999], [5.419, 7.079, 22.994], [1.426, 4.045, 23.124], [5.443, 1.119, 23.133]]}}, {"contact_face": "(001)", "contact_strains_percent": [-5.3, -5.5], "area_angstrom2": 64.4, "formula": "Al48Cu20Ge64", "electron_barrier_eV": 0.36, "hole_barrier_eV": 0.3, "interface_energy_J_per_m2": 0.76, "k_mesh": [4, 4, 1], "largest_force_eV_per_angstrom": 0.083, "relaxation_settled": true, "thickest_mixed_layer_angstrom": 0.0, "contact_atoms": 68, "contact_atoms_over_3.6_angstrom_from_the_semiconductors": 52, "structure_from_the_learned_potential": {"lattice_angstrom": [[8.027, 0.0, 0.0], [0.0, 8.027, 0.0], [1.989, 3.996, 38.286]], "species": ["Al", "Al", "Al", "Al", "Al", "Al", "Al", "Al", "Cu", "Cu", "Cu", "Cu", "Al", "Al", "Al", "Al", "Al", "Al", "Al", "Al", "Ge", "Ge", "Ge", "Ge", "Ge", "Ge", "Ge", "Ge", "Ge", "Ge", "Ge", "Ge", "Ge", "Ge", "Ge", "Ge", "Ge", "Ge", "Ge", "Ge", "Ge", "Ge", "Ge", "Ge", "Ge", "Ge", "Ge", "Ge", "Ge", "Ge", "Ge", "Ge", "Ge", "Ge", "Ge", "Ge", "Ge", "Ge", "Ge", "Ge", "Ge", "Ge", "Ge", "Ge", "Ge", "Ge", "Ge", "Ge", "Ge", "Ge", "Ge", "Ge", "Ge", "Ge", "Ge", "Ge", "Ge", "Ge", "Ge", "Ge", "Ge", "Ge", "Ge", "Ge", "Al", "Al", "Al", "Al", "Al", "Al", "Al", "Al", "Cu", "Cu", "Cu", "Cu", "Al", "Al", "Al", "Al", "Al", "Al", "Al", "Al", "Cu", "Cu", "Cu", "Cu", "Al", "Al", "Al", "Al", "Al", "Al", "Al", "Al", "Cu", "Cu", "Cu", "Cu", "Al", "Al", "Al", "Al", "Al", "Al", "Al", "Al", "Cu", "Cu", "Cu", "Cu"], "cartesian_positions_angstrom": [[2.017, 7.388, -14.59], [6.031, 0.662, -14.586], [6.03, 3.376, -14.589], [2.017, 4.674, -14.586], [0.651, 2.017, -14.527], [4.664, 6.03, -14.527], [7.395, 6.031, -14.525], [3.382, 2.018, -14.525], [8.037, 8.036, -13.175], [4.021, 8.035, -13.175], [8.035, 4.021, -13.174], [4.024, 4.023, -13.174], [2.016, 0.028, -11.891], [6.029, 8.008, -11.895], [6.03, 4.041, -11.89], [2.016, 3.995, -11.894], [8.035, 2.015, -11.693], [8.035, 6.028, -11.693], [4.022, 6.028, -11.693], [4.021, 2.014, -11.693], [6.028, 2.01, -10.091], [2.015, 6.024, -10.09], [6.028, 6.026, -10.074], [2.014, 2.012, -10.074], [2.013, 4.022, -8.557], [6.026, 8.036, -8.556], [6.026, 4.014, -8.559], [2.013, 8.028, -8.558], [8.031, 4.016, -7.119], [8.032, 8.03, -7.118], [4.019, 4.016, -7.118], [4.018, 0.003, -7.118], [4.015, 6.023, -5.688], [4.013, 2.01, -5.688], [0.0, 6.023, -5.688], [0.002, 2.01, -5.688], [6.02, 2.007, -4.257], [6.02, 6.02, -4.257], [2.007, 2.007, -4.257], [2.007, 6.02, -4.257], [6.02, 4.013, -2.838], [6.02, 8.027, -2.838], [2.007, 4.013, -2.838], [2.007, 8.027, -2.838], [0.0, 0.0, -1.419], [0.0, 4.013, -1.419], [4.013, 0.0, -1.419], [4.013, 4.013, -1.419], [0.0, 2.007, 0.0], [0.0, 6.02, 0.0], [4.013, 2.007, 0.0], [4.013, 6.02, 0.0], [2.007, 6.02, 1.419], [2.007, 2.007, 1.419], [6.02, 6.02, 1.419], [6.02, 2.007, 1.419], [2.007, 8.027, 2.838], [2.007, 4.013, 2.838], [6.02, 8.027, 2.838], [6.02, 4.013, 2.838], [4.013, 4.013, 4.257], [4.013, 0.0, 4.257], [8.027, 4.013, 4.257], [8.027, 0.0, 4.257], [4.009, 6.02, 5.685], [4.009, 2.006, 5.684], [8.022, 6.02, 5.684], [8.022, 2.006, 5.685], [6.014, 2.002, 7.114], [6.016, 6.016, 7.115], [2.003, 2.003, 7.114], [2.0, 6.016, 7.114], [6.015, 4.008, 8.544], [6.016, 8.022, 8.545], [2.002, 8.022, 8.544], [2.002, 4.008, 8.545], [4.008, 8.016, 9.98], [4.008, 4.012, 9.981], [-0.006, 4.003, 9.98], [-0.005, 8.025, 9.982], [4.003, 2.0, 11.495], [8.016, 6.013, 11.495], [4.004, 6.014, 11.512], [8.017, 2.001, 11.512], [1.996, 6.012, 13.115], [6.009, 1.998, 13.115], [6.009, 6.012, 13.116], [1.996, 1.999, 13.116], [8.015, 7.994, 13.319], [4.002, 3.981, 13.319], [4.002, 0.017, 13.32], [8.015, 4.03, 13.32], [1.996, 8.018, 14.596], [6.009, 4.005, 14.596], [6.009, 8.019, 14.597], [1.996, 4.005, 14.597], [6.65, 6.012, 15.944], [2.637, 1.999, 15.944], [5.369, 2.001, 15.945], [1.356, 6.014, 15.945], [8.018, 0.643, 16.011], [4.004, 4.656, 16.011], [4.004, 7.37, 16.012], [8.017, 3.356, 16.012], [6.01, 8.019, 17.235], [1.997, 4.006, 17.235], [1.997, 8.02, 17.236], [6.01, 4.006, 17.236], [2.643, 6.013, 18.549], [6.656, 2.0, 18.549], [8.018, 7.371, 18.56], [4.005, 3.358, 18.56], [5.367, 6.014, 18.55], [1.354, 2.001, 18.55], [8.019, 4.659, 18.561], [4.005, 0.646, 18.561], [1.998, 8.019, 19.853], [6.011, 4.005, 19.853], [6.011, 8.02, 19.854], [1.998, 4.007, 19.854], [6.658, 6.013, 21.157], [2.645, 2.0, 21.157], [4.006, 7.37, 21.15], [8.019, 3.357, 21.151], [1.354, 6.014, 21.162], [5.368, 2.001, 21.162], [4.006, 4.66, 21.152], [8.019, 0.647, 21.152], [6.011, 8.018, 22.47], [1.997, 4.005, 22.47], [1.999, 8.021, 22.471], [6.012, 4.008, 22.472]]}, "structure_relaxed_in_r2scan": {"lattice_angstrom": [[8.027, 0.0, 0.0], [0.0, 8.027, 0.0], [1.988, 4.003, 38.257]], "species": ["Al", "Al", "Al", "Al", "Al", "Al", "Al", "Al", "Cu", "Cu", "Cu", "Cu", "Al", "Al", "Al", "Al", "Al", "Al", "Al", "Al", "Ge", "Ge", "Ge", "Ge", "Ge", "Ge", "Ge", "Ge", "Ge", "Ge", "Ge", "Ge", "Ge", "Ge", "Ge", "Ge", "Ge", "Ge", "Ge", "Ge", "Ge", "Ge", "Ge", "Ge", "Ge", "Ge", "Ge", "Ge", "Ge", "Ge", "Ge", "Ge", "Ge", "Ge", "Ge", "Ge", "Ge", "Ge", "Ge", "Ge", "Ge", "Ge", "Ge", "Ge", "Ge", "Ge", "Ge", "Ge", "Ge", "Ge", "Ge", "Ge", "Ge", "Ge", "Ge", "Ge", "Ge", "Ge", "Ge", "Ge", "Ge", "Ge", "Ge", "Ge", "Al", "Al", "Al", "Al", "Al", "Al", "Al", "Al", "Cu", "Cu", "Cu", "Cu", "Al", "Al", "Al", "Al", "Al", "Al", "Al", "Al", "Cu", "Cu", "Cu", "Cu", "Al", "Al", "Al", "Al", "Al", "Al", "Al", "Al", "Cu", "Cu", "Cu", "Cu", "Al", "Al", "Al", "Al", "Al", "Al", "Al", "Al", "Cu", "Cu", "Cu", "Cu"], "cartesian_positions_angstrom": [[2.016, 7.378, -14.59], [6.029, 0.665, -14.59], [6.029, 3.365, -14.59], [2.015, 4.678, -14.59], [0.656, 2.014, -14.542], [4.669, 6.028, -14.542], [7.389, 6.028, -14.542], [3.376, 2.014, -14.542], [8.035, 8.034, -13.221], [4.022, 8.034, -13.221], [8.035, 4.021, -13.221], [4.022, 4.021, -13.221], [2.015, 0.039, -11.93], [6.028, 8.0, -11.931], [6.028, 4.052, -11.93], [2.015, 3.987, -11.931], [8.026, 2.014, -11.713], [8.042, 6.027, -11.712], [4.013, 6.027, -11.713], [4.029, 2.014, -11.712], [6.027, 2.012, -10.12], [2.014, 6.025, -10.12], [6.026, 6.024, -10.108], [2.013, 2.011, -10.108], [2.01, 4.023, -8.532], [6.024, 8.037, -8.532], [6.024, 4.012, -8.532], [2.011, 8.025, -8.532], [8.03, 4.016, -7.098], [8.03, 8.029, -7.098], [4.017, 4.016, -7.098], [4.017, 0.002, -7.098], [4.015, 6.022, -5.682], [4.013, 2.009, -5.682], [-0.0, 6.022, -5.682], [0.002, 2.009, -5.682], [6.02, 2.007, -4.257], [6.02, 6.02, -4.257], [2.007, 2.007, -4.257], [2.007, 6.02, -4.257], [6.02, 4.013, -2.838], [6.02, 8.027, -2.838], [2.007, 4.013, -2.838], [2.007, 8.027, -2.838], [0.0, 0.0, -1.419], [0.0, 4.013, -1.419], [4.013, 0.0, -1.419], [4.013, 4.013, -1.419], [0.0, 2.007, 0.0], [0.0, 6.02, 0.0], [4.013, 2.007, 0.0], [4.013, 6.02, 0.0], [2.007, 6.02, 1.419], [2.007, 2.007, 1.419], [6.02, 6.02, 1.419], [6.02, 2.007, 1.419], [2.007, 8.027, 2.838], [2.007, 4.013, 2.838], [6.02, 8.027, 2.838], [6.02, 4.013, 2.838], [4.013, 4.013, 4.257], [4.013, 0.0, 4.257], [8.027, 4.013, 4.257], [8.027, 0.0, 4.257], [4.011, 6.02, 5.684], [4.011, 2.006, 5.681], [8.024, 6.02, 5.681], [8.024, 2.006, 5.684], [6.016, 2.005, 7.108], [6.019, 6.018, 7.108], [2.005, 2.005, 7.108], [2.002, 6.018, 7.108], [6.016, 4.011, 8.525], [6.016, 8.024, 8.525], [2.002, 8.024, 8.525], [2.002, 4.011, 8.525], [4.009, 8.017, 9.961], [4.008, 4.016, 9.961], [-0.005, 4.004, 9.961], [-0.005, 8.029, 9.961], [4.004, 2.003, 11.537], [8.017, 6.016, 11.537], [4.004, 6.016, 11.548], [8.017, 2.003, 11.548], [2.005, 6.015, 13.142], [6.018, 2.001, 13.142], [6.002, 6.015, 13.142], [1.989, 2.001, 13.142], [8.016, 7.99, 13.36], [4.003, 3.977, 13.36], [4.003, 0.027, 13.36], [8.016, 4.04, 13.36], [1.996, 8.021, 14.652], [6.009, 4.008, 14.652], [6.009, 8.022, 14.652], [1.996, 4.008, 14.652], [6.654, 6.015, 15.974], [2.641, 2.002, 15.974], [5.364, 2.002, 15.975], [1.35, 6.015, 15.975], [8.016, 0.651, 16.022], [4.003, 4.664, 16.022], [4.003, 7.366, 16.022], [8.016, 3.353, 16.022], [6.01, 8.022, 17.258], [1.996, 4.009, 17.258], [1.996, 8.022, 17.258], [6.009, 4.009, 17.258], [2.654, 6.016, 18.563], [6.667, 2.003, 18.563], [8.016, 7.36, 18.574], [4.003, 3.347, 18.574], [5.353, 6.016, 18.563], [1.34, 2.003, 18.563], [8.016, 4.67, 18.573], [4.003, 0.657, 18.572], [1.996, 8.022, 19.846], [6.01, 4.009, 19.846], [6.01, 8.023, 19.846], [1.996, 4.01, 19.846], [6.667, 6.016, 21.13], [2.653, 2.003, 21.13], [4.003, 7.361, 21.119], [8.017, 3.348, 21.119], [1.339, 6.016, 21.13], [5.352, 2.003, 21.13], [4.003, 4.672, 21.119], [8.017, 0.659, 21.119], [6.01, 8.023, 22.434], [1.997, 4.01, 22.434], [1.997, 8.024, 22.434], [6.01, 4.01, 22.434]]}}, {"contact_face": "(110)", "contact_strains_percent": [-0.9, -4.2], "area_angstrom2": 96.6, "formula": "Al62Cu30Ge102", "electron_barrier_eV": 0.64, "hole_barrier_eV": 0.01, "interface_energy_J_per_m2": 0.9, "rough_electron_barriers_at_the_semiconductors_upper_and_lower_faces_from_the_field_in_its_middle_eV": [0.54, 0.74], "k_mesh": [4, 2, 1], "largest_force_eV_per_angstrom": 0.041, "relaxation_settled": true, "thickest_mixed_layer_angstrom": 0.0, "contact_atoms": 92, "contact_atoms_over_3.6_angstrom_from_the_semiconductors": 72, "structure_from_the_learned_potential": {"lattice_angstrom": [[-8.027, 0.0, 0.0], [-4.013, -12.04, 0.0], [-0.014, -3.643, 38.517]], "species": ["Al", "Al", "Al", "Al", "Al", "Cu", "Cu", "Cu", "Cu", "Cu", "Cu", "Cu", "Cu", "Cu", "Cu", "Al", "Al", "Al", "Al", "Al", "Al", "Al", "Al", "Al", "Al", "Al", "Ge", "Ge", "Ge", "Ge", "Ge", "Ge", "Ge", "Ge", "Ge", "Ge", "Ge", "Ge", "Ge", "Ge", "Ge", "Ge", "Ge", "Ge", "Ge", "Ge", "Ge", "Ge", "Ge", "Ge", "Ge", "Ge", "Ge", "Ge", "Ge", "Ge", "Ge", "Ge", "Ge", "Ge", "Ge", "Ge", "Ge", "Ge", "Ge", "Ge", "Ge", "Ge", "Ge", "Ge", "Ge", "Ge", "Ge", "Ge", "Ge", "Ge", "Ge", "Ge", "Ge", "Ge", "Ge", "Ge", "Ge", "Ge", "Ge", "Ge", "Ge", "Ge", "Ge", "Ge", "Ge", "Ge", "Ge", "Ge", "Ge", "Ge", "Ge", "Ge", "Ge", "Ge", "Ge", "Ge", "Ge", "Ge", "Ge", "Ge", "Ge", "Ge", "Ge", "Ge", "Ge", "Ge", "Ge", "Ge", "Ge", "Ge", "Ge", "Ge", "Ge", "Ge", "Ge", "Ge", "Ge", "Ge", "Ge", "Ge", "Ge", "Ge", "Al", "Al", "Al", "Al", "Al", "Al", "Al", "Al", "Al", "Al", "Al", "Cu", "Cu", "Cu", "Cu", "Cu", "Cu", "Cu", "Cu", "Cu", "Cu", "Al", "Al", "Al", "Al", "Al", "Al", "Al", "Al", "Al", "Al", "Al", "Al", "Al", "Al", "Al", "Al", "Al", "Al", "Al", "Al", "Cu", "Cu", "Cu", "Cu", "Cu", "Cu", "Cu", "Cu", "Cu", "Cu", "Al", "Al", "Al", "Al", "Al", "Al", "Al", "Al", "Al", "Al", "Al", "Al", "Al", "Al", "Al"], "cartesian_positions_angstrom": [[-3.976, -0.312, -15.764], [-4.011, -9.946, -15.753], [-8.044, -7.539, -15.747], [-8.011, -2.715, -15.772], [-3.984, -5.138, -15.761], [-8.005, -0.319, -15.125], [-4.007, -7.535, -15.109], [-8.004, -5.126, -15.051], [-4.003, -2.727, -15.017], [-6.013, -6.346, -14.956], [-8.009, -9.948, -14.841], [-5.994, -1.5, -14.918], [-1.989, -3.934, -14.744], [-10.031, -8.701, -14.698], [-5.999, -11.2, -14.691], [-6.013, -3.927, -14.288], [-10.087, -11.136, -14.263], [-5.952, -8.743, -14.257], [-1.939, -1.574, -14.195], [-10.052, -6.291, -14.148], [-7.819, -11.951, -12.945], [-8.266, -8.107, -12.903], [-3.666, -3.981, -12.848], [-8.353, -4.024, -12.832], [-3.718, -8.05, -12.767], [-4.231, -11.982, -12.762], [-3.94, -1.945, -11.453], [-8.091, -6.061, -11.445], [-3.905, -5.99, -11.416], [-8.103, -2.009, -11.419], [-8.025, -10.036, -11.351], [-3.995, -10.013, -11.338], [-6.01, -6.011, -10.075], [-6.008, -2.0, -10.07], [-6.019, -9.98, -9.931], [-10.016, -10.071, -9.913], [-2.016, -1.973, -9.914], [-10.005, -6.025, -9.899], [-6.012, -4.006, -8.611], [-6.009, -7.964, -8.541], [-6.018, -0.051, -8.532], [-6.008, -12.003, -8.507], [-10.029, -8.044, -8.501], [-1.998, -3.997, -8.507], [-4.028, -4.013, -7.126], [-7.998, -4.003, -7.125], [-8.013, -8.014, -7.103], [-4.012, -0.002, -7.105], [-4.015, -8.017, -7.098], [0.011, -0.001, -7.096], [-8.022, -6.007, -5.683], [-8.022, -2.008, -5.679], [-4.016, -6.01, -5.68], [-4.015, -2.01, -5.684], [-8.025, -10.029, -5.682], [-4.013, -10.029, -5.678], [-6.02, -10.033, -4.257], [-6.02, -6.02, -4.257], [-10.033, -10.033, -4.257], [-2.007, -6.02, -4.257], [-2.007, -2.007, -4.257], [-6.02, -2.007, -4.257], [-6.02, -8.027, -2.838], [-6.02, -4.013, -2.838], [-10.033, -8.027, -2.838], [-2.007, -4.013, -2.838], [-2.007, 0.0, -2.838], [-6.02, 0.0, -2.838], [-4.013, -12.04, -1.419], [-4.013, -8.027, -1.419], [-8.027, -12.04, -1.419], [-8.027, -8.027, -1.419], [-8.027, -4.013, -1.419], [-4.013, -4.013, -1.419], [-4.013, -10.033, 0.0], [-4.013, -6.02, 0.0], [-8.027, -10.033, 0.0], [-8.027, -6.02, 0.0], [-8.027, -2.007, 0.0], [-4.013, -2.007, 0.0], [-6.02, -2.007, 1.419], [-10.033, -10.033, 1.419], [-2.007, -2.007, 1.419], [-6.02, -10.033, 1.419], [-6.02, -6.02, 1.419], [-2.007, -6.02, 1.419], [-6.02, 0.0, 2.838], [-10.033, -8.027, 2.838], [-2.007, 0.0, 2.838], [-6.02, -8.027, 2.838], [-6.02, -4.013, 2.838], [-2.007, -4.013, 2.838], [-4.013, -4.013, 4.257], [-8.027, -12.04, 4.257], [-8.027, -4.013, 4.257], [-4.013, -12.04, 4.257], [-4.013, -8.027, 4.257], [-8.027, -8.027, 4.257], [-4.004, -2.003, 5.705], [-8.018, -10.043, 5.677], [-8.052, -2.0, 5.666], [-4.03, -10.026, 5.678], [-4.03, -6.023, 5.704], [-8.009, -6.026, 5.666], [-10.037, -10.038, 7.067], [-10.004, -5.993, 7.074], [-6.06, -2.032, 7.074], [-6.027, -10.041, 7.136], [-1.985, -1.949, 7.155], [-6.05, -6.078, 7.155], [-9.979, -8.015, 8.454], [-6.087, -0.017, 8.464], [-6.098, -4.03, 8.514], [-1.94, -3.994, 8.516], [-6.053, -8.094, 8.633], [-6.004, -11.984, 8.646], [-4.02, -4.011, 9.777], [-3.918, -8.077, 9.882], [-8.142, -12.01, 9.902], [-8.032, -4.016, 10.095], [-8.104, -8.09, 10.096], [-11.975, -11.99, 10.106], [-3.955, -5.994, 11.141], [-4.096, -2.053, 11.184], [-3.319, -9.894, 11.478], [-8.735, -10.173, 11.477], [-8.044, -6.051, 11.546], [-8.022, -1.989, 11.559], [-2.284, -1.62, 12.754], [-5.74, -6.388, 12.75], [-6.773, -8.869, 12.85], [-5.265, -11.172, 12.866], [-2.263, -5.958, 12.928], [-5.806, -2.122, 12.971], [-4.022, -8.842, 13.862], [-8.015, -11.16, 13.869], [-3.988, -3.982, 14.117], [-7.997, -6.438, 14.216], [-8.066, -1.501, 14.235], [-3.995, -1.537, 14.776], [-4.025, -6.414, 14.782], [-5.98, -0.341, 14.852], [-10.071, -7.626, 14.855], [-6.012, -5.167, 14.914], [-8.019, -3.967, 14.922], [-6.017, -9.999, 14.991], [-2.007, -2.77, 14.958], [-8.024, -8.795, 14.988], [-4.006, -11.195, 14.998], [-10.026, -10.001, 15.647], [-5.964, -7.608, 15.734], [-2.001, -5.193, 15.705], [-2.066, -0.334, 15.755], [-6.002, -2.761, 15.731], [-7.386, -5.207, 17.074], [-3.38, -7.585, 17.054], [-7.374, -0.372, 17.081], [-7.411, -10.033, 17.115], [-3.382, -2.785, 17.066], [-8.65, -2.724, 17.086], [-4.629, -5.141, 17.034], [-4.622, -9.95, 17.118], [-8.662, -7.561, 17.067], [-4.64, -0.36, 17.069], [-2.006, -5.171, 18.401], [-6.019, -7.575, 18.439], [-2.006, -0.365, 18.455], [-10.034, -9.986, 18.379], [-6.014, -2.744, 18.424], [-2.008, -2.77, 19.244], [-6.01, -5.154, 19.222], [-6.019, -9.992, 19.253], [-10.03, -7.574, 19.218], [-6.017, -0.354, 19.242], [-8.023, -3.965, 19.233], [-4.009, -6.367, 19.229], [-4.007, -11.193, 19.267], [-8.03, -8.786, 19.256], [-4.013, -1.562, 19.274], [-8.022, -1.563, 20.08], [-4.003, -3.965, 20.064], [-4.001, -8.768, 20.057], [-8.024, -6.374, 20.053], [-8.039, -11.193, 20.067], [-1.392, -4.007, 21.394], [-5.388, -6.377, 21.395], [-5.432, -11.269, 21.387], [-9.408, -8.781, 21.406], [-5.368, -1.52, 21.488], [-2.656, -1.598, 21.484], [-6.606, -3.888, 21.377], [-6.626, -8.738, 21.391], [-2.631, -6.372, 21.408], [-10.639, -11.152, 21.403]]}, "structure_relaxed_in_r2scan": {"lattice_angstrom": [[-8.027, 0.0, 0.0], [-4.013, -12.04, 0.0], [-0.007, -3.664, 38.513]], "species": ["Al", "Al", "Al", "Al", "Al", "Cu", "Cu", "Cu", "Cu", "Cu", "Cu", "Cu", "Cu", "Cu", "Cu", "Al", "Al", "Al", "Al", "Al", "Al", "Al", "Al", "Al", "Al", "Al", "Ge", "Ge", "Ge", "Ge", "Ge", "Ge", "Ge", "Ge", "Ge", "Ge", "Ge", "Ge", "Ge", "Ge", "Ge", "Ge", "Ge", "Ge", "Ge", "Ge", "Ge", "Ge", "Ge", "Ge", "Ge", "Ge", "Ge", "Ge", "Ge", "Ge", "Ge", "Ge", "Ge", "Ge", "Ge", "Ge", "Ge", "Ge", "Ge", "Ge", "Ge", "Ge", "Ge", "Ge", "Ge", "Ge", "Ge", "Ge", "Ge", "Ge", "Ge", "Ge", "Ge", "Ge", "Ge", "Ge", "Ge", "Ge", "Ge", "Ge", "Ge", "Ge", "Ge", "Ge", "Ge", "Ge", "Ge", "Ge", "Ge", "Ge", "Ge", "Ge", "Ge", "Ge", "Ge", "Ge", "Ge", "Ge", "Ge", "Ge", "Ge", "Ge", "Ge", "Ge", "Ge", "Ge", "Ge", "Ge", "Ge", "Ge", "Ge", "Ge", "Ge", "Ge", "Ge", "Ge", "Ge", "Ge", "Ge", "Ge", "Ge", "Ge", "Al", "Al", "Al", "Al", "Al", "Al", "Al", "Al", "Al", "Al", "Al", "Cu", "Cu", "Cu", "Cu", "Cu", "Cu", "Cu", "Cu", "Cu", "Cu", "Al", "Al", "Al", "Al", "Al", "Al", "Al", "Al", "Al", "Al", "Al", "Al", "Al", "Al", "Al", "Al", "Al", "Al", "Al", "Al", "Cu", "Cu", "Cu", "Cu", "Cu", "Cu", "Cu", "Cu", "Cu", "Cu", "Al", "Al", "Al", "Al", "Al", "Al", "Al", "Al", "Al", "Al", "Al", "Al", "Al", "Al", "Al"], "cartesian_positions_angstrom": [[-3.972, -0.325, -15.732], [-4.016, -9.948, -15.761], [-8.044, -7.533, -15.72], [-8.015, -2.727, -15.768], [-3.987, -5.145, -15.754], [-8.011, -0.329, -15.131], [-4.012, -7.534, -15.099], [-8.005, -5.129, -15.059], [-4.016, -2.734, -15.035], [-6.012, -6.345, -14.94], [-8.01, -9.955, -14.838], [-6.002, -1.507, -14.914], [-1.997, -3.936, -14.787], [-10.034, -8.715, -14.733], [-5.997, -11.194, -14.706], [-6.017, -3.936, -14.26], [-10.098, -11.148, -14.253], [-5.945, -8.741, -14.223], [-1.949, -1.583, -14.168], [-10.047, -6.288, -14.11], [-7.794, -11.919, -12.955], [-8.304, -8.146, -12.912], [-3.642, -3.966, -12.866], [-8.391, -4.05, -12.848], [-3.683, -8.062, -12.766], [-4.254, -11.983, -12.764], [-3.926, -1.933, -11.46], [-8.115, -6.081, -11.452], [-3.901, -5.981, -11.433], [-8.109, -2.025, -11.439], [-8.042, -10.042, -11.316], [-4.009, -10.018, -11.33], [-6.016, -6.031, -10.094], [-6.01, -1.993, -10.084], [-6.026, -10.01, -9.92], [-10.034, -10.054, -9.899], [-2.011, -1.992, -9.917], [-10.016, -6.029, -9.898], [-6.014, -4.014, -8.626], [-6.017, -7.974, -8.544], [-6.022, -0.051, -8.535], [-6.005, -12.026, -8.502], [-10.045, -8.036, -8.49], [-2.0, -4.006, -8.506], [-4.032, -4.02, -7.131], [-7.998, -4.002, -7.13], [-8.02, -8.014, -7.105], [-4.013, -0.008, -7.108], [-4.027, -8.022, -7.092], [0.012, -0.004, -7.092], [-8.021, -6.005, -5.686], [-8.02, -2.012, -5.679], [-4.019, -6.012, -5.681], [-4.018, -2.018, -5.687], [-8.025, -10.031, -5.686], [-4.014, -10.032, -5.676], [-6.02, -10.033, -4.257], [-6.02, -6.02, -4.257], [-10.033, -10.033, -4.257], [-2.007, -6.02, -4.257], [-2.007, -2.007, -4.257], [-6.02, -2.007, -4.257], [-6.02, -8.027, -2.838], [-6.02, -4.013, -2.838], [-10.033, -8.027, -2.838], [-2.007, -4.013, -2.838], [-2.007, 0.0, -2.838], [-6.02, 0.0, -2.838], [-4.013, -12.04, -1.419], [-4.013, -8.027, -1.419], [-8.027, -12.04, -1.419], [-8.027, -8.027, -1.419], [-8.027, -4.013, -1.419], [-4.013, -4.013, -1.419], [-4.013, -10.033, 0.0], [-4.013, -6.02, 0.0], [-8.027, -10.033, 0.0], [-8.027, -6.02, 0.0], [-8.027, -2.007, 0.0], [-4.013, -2.007, 0.0], [-6.02, -2.007, 1.419], [-10.033, -10.033, 1.419], [-2.007, -2.007, 1.419], [-6.02, -10.033, 1.419], [-6.02, -6.02, 1.419], [-2.007, -6.02, 1.419], [-6.02, 0.0, 2.838], [-10.033, -8.027, 2.838], [-2.007, 0.0, 2.838], [-6.02, -8.027, 2.838], [-6.02, -4.013, 2.838], [-2.007, -4.013, 2.838], [-4.013, -4.013, 4.257], [-8.027, -12.04, 4.257], [-8.027, -4.013, 4.257], [-4.013, -12.04, 4.257], [-4.013, -8.027, 4.257], [-8.027, -8.027, 4.257], [-4.001, -2.002, 5.707], [-8.019, -10.045, 5.675], [-8.051, -1.997, 5.664], [-4.029, -10.023, 5.678], [-4.031, -6.022, 5.706], [-8.009, -6.027, 5.665], [-10.035, -10.032, 7.068], [-10.002, -5.992, 7.074], [-6.059, -2.027, 7.074], [-6.027, -10.034, 7.13], [-1.98, -1.947, 7.158], [-6.054, -6.071, 7.158], [-9.989, -8.01, 8.455], [-6.073, -0.011, 8.462], [-6.097, -4.023, 8.509], [-1.941, -3.991, 8.509], [-6.059, -8.088, 8.63], [-5.995, -11.974, 8.64], [-4.02, -4.005, 9.765], [-3.924, -8.082, 9.879], [-8.131, -11.987, 9.897], [-8.034, -4.003, 10.079], [-8.117, -8.062, 10.09], [-11.959, -11.993, 10.096], [-3.956, -5.99, 11.128], [-4.093, -2.039, 11.162], [-3.313, -9.897, 11.474], [-8.726, -10.147, 11.47], [-8.041, -6.009, 11.545], [-8.022, -1.996, 11.557], [-2.308, -1.61, 12.752], [-5.726, -6.38, 12.739], [-6.751, -8.858, 12.863], [-5.284, -11.166, 12.875], [-2.285, -5.997, 12.915], [-5.769, -2.047, 12.956], [-4.008, -8.873, 13.855], [-8.02, -11.137, 13.856], [-3.992, -3.978, 14.138], [-7.994, -6.434, 14.162], [-8.063, -1.511, 14.178], [-3.982, -1.513, 14.782], [-4.035, -6.436, 14.769], [-5.983, -0.338, 14.868], [-10.064, -7.624, 14.859], [-6.014, -5.167, 14.926], [-8.018, -3.966, 14.934], [-6.016, -9.998, 15.023], [-2.001, -2.777, 14.959], [-8.03, -8.788, 14.973], [-4.003, -11.209, 14.991], [-10.027, -9.995, 15.668], [-5.973, -7.61, 15.738], [-2.008, -5.2, 15.689], [-2.049, -0.34, 15.768], [-5.998, -2.754, 15.716], [-7.379, -5.21, 17.074], [-3.368, -7.609, 17.052], [-7.394, -0.377, 17.098], [-7.415, -10.038, 17.112], [-3.402, -2.796, 17.059], [-8.659, -2.724, 17.089], [-4.608, -5.162, 17.027], [-4.636, -9.958, 17.124], [-8.655, -7.565, 17.078], [-4.651, -0.352, 17.071], [-1.999, -5.185, 18.402], [-6.015, -7.584, 18.466], [-2.009, -0.374, 18.489], [-10.034, -9.993, 18.382], [-6.013, -2.75, 18.43], [-2.017, -2.794, 19.222], [-5.998, -5.149, 19.211], [-6.023, -10.003, 19.277], [-10.021, -7.582, 19.212], [-6.023, -0.354, 19.231], [-8.02, -3.97, 19.238], [-4.001, -6.377, 19.232], [-4.011, -11.194, 19.267], [-8.028, -8.797, 19.252], [-4.017, -1.566, 19.281], [-8.033, -1.57, 20.076], [-4.005, -3.967, 20.107], [-3.994, -8.786, 20.071], [-8.009, -6.381, 20.06], [-8.05, -11.194, 20.094], [-1.392, -4.02, 21.388], [-5.384, -6.397, 21.374], [-5.418, -11.27, 21.392], [-9.404, -8.799, 21.4], [-5.372, -1.556, 21.458], [-2.655, -1.603, 21.458], [-6.619, -3.91, 21.373], [-6.635, -8.753, 21.389], [-2.634, -6.366, 21.393], [-10.647, -11.162, 21.409]]}}], "notes_on_the_results": {"notes": ["at hole barriers under 0.02 eV the Fermi level is inside r²SCAN's own valence band, whose holes may hold the barrier up", "the search could add or remove atoms at the chemical potentials given, as if from a reservoir, and the interface energy includes what that gained; had the two crystals been their only source, with pure elements left over, the same cells would give 0.86 J/m², or less if those elements reacted in turn"]}, "run_times": ["structure search with the learned potential PET-MAD, 6 runs (132 to 206 atoms): 668 to 1,176 s each on 16 vCPUs (AMD EPYC, Intel Xeon).", "r²SCAN relaxation in our DFT code, 4 runs (132 to 206 atoms): 128 to 368 s each on 16 vCPUs (AMD EPYC, Intel Xeon).", "r²SCAN single point in our DFT code (188 atoms): 219 s on 60 vCPUs (AMD EPYC).", "r²SCAN single point in our DFT code, 2 runs (194 to 206 atoms): 114 to 118 s each on 60 vCPUs (AMD EPYC).", "r²SCAN single point in our DFT code (132 atoms): 191 s on 16 vCPUs (AMD EPYC)."]}